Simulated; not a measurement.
{"formula": "MgHgSe2", "space_group": "P3m1", "property": "electronic permittivity and Born charges", "method": {"name": "HSE06 perturbation theory, with the ions held, on the structure from r²SCAN+rVV10", "program": "dft", "known_error": "In our tests of HSE06 on 19 crystals without moments, the electronic permittivity was typically 2% from the measured one, and at worst 35% too low."}, "notes": ["The indices and the reflectance, at normal incidence, hold well below the gap and above the vibrations, and the polarisability is by Clausius and Mossotti's relation. A single permittivity is a mean over directions, and the single index and the reflectance follow from the mean electronic permittivity. The principal indices are listed lowest first, and the birefringence is their spread.", "Tensors have x along a and y in the plane of a and b, and a Born tensor is that of the atom at its site's listed position, with a row for each direction of the field. An element's sites are numbered in the structure's order.", "The structure's stability wasn't tested in HSE06.", "The values leave out spin–orbit coupling.", "The remaining notes are on the crystal's structure and ground state.", "Without spin–orbit coupling, a narrow gap in r²SCAN+rVV10 of a compound of Sb, Te, Hg or Tl can be too wide as well as too narrow."], "caution": "Some of these results are doubtful; see the notes after them.", "structure": {"cell": {"a": 4.279, "c": 6.94}, "sites": [["Mg", "1a", 0, 0, 0], ["Hg", "1b", "1/3", "2/3", 0.4892], ["Se", "1a", 0, 0, 0.6283], ["Se", "1b", "1/3", "2/3", 0.106]], "relaxed_in": "r²SCAN+rVV10", "starting_structure": "a calculated one from the Open Quantum Materials Database"}, "values": {"electronic_permittivity": 6.35, "refractive_index": 2.52, "principal_refractive_indices": [2.46, 2.548, 2.548], "birefringence": 0.088, "reflectance_below_the_gap": 0.186, "electronic_polarisability_Å3_per_formula_unit": 16.8, "electronic_permittivity_tensor": [[6.49, 0, 0], [0, 6.49, 0], [0, 0, 6.05]], "born_charges_e": [{"site": "Mg", "mean": 1.96, "tensor": [[1.8, 0, 0], [0, 1.8, 0], [0, 0, 2.29]]}, {"site": "Hg", "mean": 2.62, "tensor": [[2.77, 0, 0], [0, 2.77, 0], [0, 0, 2.34]]}, {"site": "Se1", "mean": -2.56, "tensor": [[-2.67, 0, 0], [0, -2.67, 0], [0, 0, -2.34]]}, {"site": "Se2", "mean": -2.03, "tensor": [[-1.9, 0, 0], [0, -1.9, 0], [0, 0, -2.29]]}]}, "ground_state": {"method": "r²SCAN+rVV10", "program": "dft", "energy_above_hull_meV_per_atom": 38, "magnetic_order": "none"}, "notes_on_the_results": {"notes": ["Where the gap without exact exchange is narrow or closed, as it is here, HSE06's electronic permittivity can be far off."]}, "run_times": {"this_property": ["HSE06 single point (4 atoms, 100 k-points): 14 s on 16 vCPUs (AMD EPYC).", "HSE06 DFPT permittivity and Born charges with their ground state (4 atoms, 100 k-points, 1,568-point non-uniform k-mesh for the field's response in a reduced basis, 18-point k-mesh for the exact exchange in that response): 4.5 min on 32 vCPUs (AMD EPYC).", "Together these used 2.5 vCPU-hours."]}}